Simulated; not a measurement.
{"formula": "Y3Al5O12", "space_group": "Ia-3d", "property": "the elastic constants, and the bulk, shear and Young's moduli", "method": {"name": "small strains, starting from the crystal as relaxed in r²SCAN+D4", "program": "our DFT code", "run_in": "r²SCAN+D4", "as_run": ["Our DFT code strained the relaxed crystal, in r²SCAN+D4."], "in_general": "The cell is strained slightly along each independent direction, its atoms are relaxed, and the elastic constants are read from the stresses, in the ground state's own method and magnetic order. The moduli are Hill's means for a dense polycrystal at 0 K. They say how a perfect crystal gives at first, and nothing of when it yields or breaks. Our DFT code, VASP or ABINIT gives the forces and stresses, and our own scripts fit the constants to them. Outside our DFT code they also relax the atoms, and they correct VASP's stress for its cutoff."}, "notes": ["Our DFT code strained the relaxed crystal, in r²SCAN+D4."], "structure": {"cell": {"a": 11.983}, "sites": [["Y", "24c", 0.125, 0, 0.25], ["Al", "16a", 0, 0, 0], ["Al", "24d", 0.375, 0, 0.25], ["O", "96h", 0.0307, 0.0506, 0.6489]], "relaxed_in": "r²SCAN+D4", "starting_structure": "a measured one from the Crystallography Open Database"}, "values": {"bulk_modulus_in_GPa": 190, "shear_modulus_in_GPa": 115, "Young's_modulus_in_GPa": 286}, "notes_on_the_results": {"notes": ["Elastic constants in GPa (atoms relaxed under strains of about 1%): C₁₁ = 341, C₁₂ = 114, C₄₄ = 116.", "A polycrystal, by Hill's mean: bulk modulus 190 GPa, shear modulus 115 GPa, Young's modulus 286 GPa, Poisson's ratio 0.25.", "A scan of these strained cells with the program dftd4 found no sharp step in D4."]}, "run_times": {"this_calculation": ["Our DFT code, r²SCAN+D4 relaxation in a fixed cell for the elastic constants, 3 runs (80 atoms, 3×3×3 k-mesh): from 35 s (3 steps) to 2.7 min (5 steps) on 16 vCPUs, summing to 4.7 min.", "dftd4, D4 dispersion coefficients under strain (80 atoms): 2 s on 4 vCPUs (AMD EPYC).", "Together these used 76 vCPU-minutes."]}}